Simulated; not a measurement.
{"formula": "LaSc4Ag5", "space_group": "P4/mmm", "property": "Bader charges", "method": {"name": "r²SCAN, with Bader's analysis of the density", "program": "our DFT code", "known_error": "In our tests on over 100 crystals, our DFT code's and VASP's mean charges of an element differed by 0.01 e in the median, and by about 0.3 e at most, in perchlorates, where our DFT code's match a calculation with all the electrons."}, "notes": ["Sites are numbered by element in the order of the structure's list, and are given only where an element's atoms differ by 0.05 e or more.", "A Bader charge is not an oxidation state: in a salt it's usually smaller, and in an alloy it also counts how the atoms share the space.", "Our own script averages the atoms' charges, and gives any maximum of the density on a bond between two like atoms of a non-metal or metalloid to those atoms.", "Electrons between the atoms, as in an electride, count as an atom's unless the density has a maximum there."], "values": {"mean_charges_e": {"La": 1.11, "Sc": 1.55, "Ag": -1.46}, "charges_of_unlike_sites_e": {"Ag1": -1.54, "Ag2": -1.35, "Ag3": -1.53}, "mean_basin_volumes_Å3": {"La": 24.6, "Sc": 12.2, "Ag": 27.8}}, "structure": {"cell": {"a": 3.452, "c": 17.806}, "sites": [["La", "1a", 0, 0, 0], ["Sc", "2g", 0, 0, 0.2158], ["Sc", "2g", 0, 0, 0.4051], ["Ag", "1d", 0.5, 0.5, 0.5], ["Ag", "2h", 0.5, 0.5, 0.1276], ["Ag", "2h", 0.5, 0.5, 0.3094]], "relaxed_in": "r²SCAN", "starting_structure": "a calculated one from the Alexandria database"}, "ground_state": {"method": "r²SCAN", "program": "our DFT code", "energy_above_hull_meV_per_atom": 10, "magnetic_order": "none"}, "run_times": {"this_property": ["Our DFT code, r²SCAN single point with Bader charges (10 atoms, 392 k-points): 35 s on 4 vCPUs (AMD EPYC)."]}}